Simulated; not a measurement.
{"material": "amorphous SiO₂/largely crystalline HfO₂ with an oxide layer of 50% Al and 50% Na", "family": "dipole layers between amorphous silica and largely crystalline hafnia", "design": {"dopant": "Na", "codopant": "Al", "share": 50}, "added_cations_1e14_per_cm2": {"Al": 3.63, "Na": 3.63}, "method": "Learned potentials made this structure. NEP89 quenched the two films, and PET-MAD relaxed them, and then, with every mass set to 25 u, melted the middle of the stack at 5000 K, held it at 3200 K for 4.5 ps, cooled it to 1400 K in 9 ps and then to 100 K, and relaxed it. r²SCAN at 500 eV (PAW, Γ point, dipole correction) then relaxed it for up to 12 steps, towards 0.12 eV/Å. Atoms tagged 0 stayed where the potentials put them, and those tagged 2 moved as one body. The undoped stacks' and crystalline oxides' values were calculated beforehand in the DFT code, with the same PAW files. A threshold shift is the vacuum step of a blank, which is the same stack with a layer of HfO₂, less this stack's.", "check_against_measurements": "This method missed its check: for six elements, differences between mean shifts were 0.32 V off, where 0.25 was allowed and predicting no change gives 0.44. That supports a large change's direction, and not its size. The other quantities are unchecked. Measured with Al alone, in other stacks: +40 mV for each 10¹⁴/cm² (Suarez-Segovia et al., IEEE Electron Device Letters), and +0.12 V for 0.56 nm of its oxide (Zheng et al., IEEE Transactions on Electron Devices, 2022). No measured shift was compared for Na.", "limits": "There is no silicon channel, gate metal or fixed charge, and the layer was put at the interface by hand. The potentials have no explicit long-range electrostatics. PET-MAD's energies favour large dipoles more than r²SCAN's do, so it probably exaggerates differences between layers. The slab's free faces can set its gap. The melt's height is fixed by an assumed volume for each oxide, which the added thickness mostly repeats.", "note": "This is one small glass. Its step scatters from glass to glass by 0.6 to 1.2 V, depending on the layer, so only the mean of many is a prediction. A state's shares are as the DFT code divides it among the atoms, and another division would give other shares.", "zero_of_the_shifts": "The blank only adds HfO₂ to HfO₂, which should shift nothing, yet its vacuum step lies 0.26 ± 0.05 V from that of the stack with no layer, for an unknown cause. So the zero of these shifts is unsure by about that much, and those from the blank were mostly more negative than the measured ones.", "threshold_shift_of_all_cells_V": {"mean": -0.811, "standard_error": 0.077, "cells": 125, "mean_from_the_stack_with_no_layer": -0.545}, "r2SCAN": {"vacuum_step_hafnia_less_silica_eV": -0.353, "slab_gap_eV": 4.119, "highest_filled_state_shares": {"Si": 0.01, "O": 0.95, "Hf": 0.02, "Al": 0.01, "Na": 0.0}, "lowest_empty_state_shares": {"Si": 0.0, "O": 0.39, "Hf": 0.61, "Al": 0.0, "Na": 0.0}, "threshold_shift_V": -0.043, "largest_force_left_eV_per_angstrom": 0.111, "dopants": {"Al": {"effective_coordination_number": 4.15, "oxygen_bond_angstrom": 1.795, "share_of_its_oxygens_on_Si": 0.25, "share_of_its_oxygens_on_Hf": 0.81}, "Na": {"effective_coordination_number": 4.68, "oxygen_bond_angstrom": 2.398, "share_of_its_oxygens_on_Si": 0.67, "share_of_its_oxygens_on_Hf": 0.5}}, "Si_O_Si_bridges": 44, "oxygens_on_one_Si": 9, "O_O_bonds": 0}, "structure_from_the_learned_potentials": {"cell_angstrom": [10.5, 10.5, 29.0], "elements": "Si O O Si Si Si Si O O Si Si O Si O O O O O O Si O O Si O O O O Si O Si O Si O O O O O O Si O O O Si O Si O Si Si O Si O Si Si O O Si O O O O O O O Si O Si O O O O O O O O O O Hf O O O O O O Hf Hf O Hf Hf Hf Hf O Hf O O Hf Hf Hf O O O O O O Hf Hf O O O O O O O Hf O O Hf O O O O O Hf O Hf O O O O O O O Hf O Hf O Hf Hf O O O Hf O Hf Hf O Al O Na Na Al Al O Na O O Al O Na O O", "tags": "1110011111001010100011011001101010001010101110000111001010011011011101011112112112111111121112112111212211211121221112212111221212211211211122111111111111111111", "positions_angstrom": [[8.372, 1.392, 13.079], [4.188, 1.296, 12.842], [3.917, 9.29, 12.397], [3.596, 3.694, 6.51], [5.059, 10.08, 8.33], [7.672, 4.487, 12.216], [2.673, 6.853, 11.308], [8.39, 0.554, 11.634], [0.26, 9.794, 11.801], [0.62, 8.658, 12.886], [6.963, 6.134, 8.097], [6.933, 4.547, 8.388], [9.399, 9.968, 10.95], [4.485, 0.013, 5.119], [3.64, 3.756, 12.677], [4.47, 0.942, 7.633], [1.674, 1.938, 12.236], [0.477, 1.61, 7.777], [4.698, 9.013, 7.182], [1.615, 8.083, 6.968], [3.789, 6.289, 12.38], [10.235, 5.794, 9.246], [4.222, 6.594, 6.462], [0.372, 4.632, 11.612], [7.961, 3.826, 10.689], [10.227, 4.294, 7.119], [6.672, 10.283, 8.496], [4.578, 8.828, 11.035], [3.476, 2.403, 10.42], [5.058, 1.201, 6.116], [6.058, 4.72, 12.751], [3.952, 9.093, 5.718], [9.884, 0.014, 9.546], [4.401, 7.62, 5.182], [2.312, 8.982, 5.759], [0.42, 6.954, 6.896], [7.543, 0.402, 14.054], [8.428, 6.353, 7.394], [4.442, 3.395, 9.566], [5.656, 6.439, 7.205], [1.666, 9.109, 14.07], [4.059, 3.789, 8.057], [3.233, 2.314, 12.028], [4.731, 4.73, 10.459], [7.292, 3.295, 9.328], [4.502, 2.638, 5.666], [7.608, 0.792, 7.597], [0.862, 3.185, 7.594], [8.03, 2.126, 8.469], [7.367, 7.482, 10.798], [8.806, 4.807, 13.343], [0.835, 4.917, 10.104], [9.959, 5.845, 7.635], [2.048, 3.235, 6.494], [8.599, 8.553, 10.878], [10.395, 0.1, 8.03], [6.886, 7.18, 9.303], [1.39, 3.783, 9.02], [3.802, 5.15, 5.861], [4.635, 9.993, 9.887], [1.376, 7.469, 12.058], [8.996, 0.065, 7.168], [0.831, 3.599, 14.199], [4.6, 4.922, 12.075], [0.916, 9.347, 7.769], [0.896, 2.113, 13.659], [5.858, 2.572, 9.656], [6.096, 8.35, 11.427], [6.688, 1.162, 6.281], [2.199, 5.764, 10.253], [2.917, 7.122, 7.377], [7.684, 6.182, 11.632], [3.347, 10.35, 19.747], [0.413, 9.937, 16.899], [8.679, 10.132, 19.19], [6.734, 0.202, 23.881], [7.613, 3.349, 18.104], [9.913, 1.485, 13.577], [8.664, 5.979, 22.241], [1.387, 3.48, 19.299], [1.958, 1.284, 14.658], [9.928, 3.938, 21.499], [8.123, 1.325, 16.808], [6.81, 0.02, 15.906], [0.372, 7.889, 15.595], [6.849, 8.518, 15.552], [4.82, 1.673, 17.71], [5.274, 6.985, 19.404], [0.158, 2.337, 20.555], [5.262, 5.779, 22.75], [0.135, 5.794, 18.882], [5.573, 2.27, 20.979], [3.403, 3.01, 16.7], [3.575, 9.37, 22.709], [2.07, 9.69, 18.257], [10.315, 5.904, 20.963], [7.601, 7.557, 21.534], [6.555, 1.853, 19.15], [3.057, 0.582, 17.161], [2.035, 5.182, 17.161], [6.647, 4.78, 23.724], [5.717, 3.604, 17.379], [0.367, 7.48, 22.004], [5.494, 9.821, 22.69], [2.209, 6.694, 18.564], [6.486, 8.498, 20.004], [7.408, 2.645, 21.791], [6.15, 6.095, 20.991], [0.584, 2.235, 16.88], [3.562, 7.363, 20.416], [1.986, 2.442, 21.625], [0.738, 0.458, 19.409], [2.739, 0.514, 21.453], [6.06, 7.849, 22.861], [1.856, 7.882, 16.998], [9.761, 0.741, 17.815], [3.876, 5.268, 18.887], [6.38, 0.234, 21.073], [4.62, 4.066, 21.727], [9.323, 7.418, 16.696], [3.508, 6.51, 23.252], [2.953, 3.988, 20.537], [6.578, 6.859, 17.79], [0.424, 4.12, 17.598], [8.543, 9.236, 22.152], [9.887, 0.77, 21.596], [0.439, 6.204, 14.597], [8.899, 2.366, 23.83], [1.165, 8.254, 19.486], [1.835, 5.605, 21.218], [4.455, 1.256, 22.277], [8.561, 6.428, 18.222], [8.974, 4.638, 17.026], [8.177, 0.894, 22.711], [4.037, 7.941, 18.033], [10.216, 9.299, 20.768], [8.301, 4.021, 22.926], [9.05, 7.435, 20.017], [9.451, 2.579, 18.894], [4.089, 2.52, 19.597], [2.458, 7.637, 22.008], [1.453, 9.569, 21.757], [5.167, 7.678, 16.334], [3.373, 10.23, 14.023], [7.78, 4.846, 19.303], [4.034, 4.609, 17.111], [5.962, 10.289, 17.84], [7.618, 8.709, 13.4], [5.515, 2.943, 14.265], [0.073, 4.955, 13.367], [6.89, 10.202, 19.387], [5.322, 1.272, 15.746], [6.039, 1.002, 11.303], [4.604, 5.848, 15.988], [3.555, 7.81, 10.346], [2.178, 1.841, 16.315], [7.506, 2.727, 12.859], [8.317, 6.107, 15.061], [9.813, 8.395, 13.794], [4.312, 9.159, 15.283]]}, "structure_after_r2SCAN": {"cell_angstrom": [10.5, 10.5, 29.0], "elements": "Si O O Si Si Si Si O O Si Si O Si O O O O O O Si O O Si O O O O Si O Si O Si O O O O O O Si O O O Si O Si O Si Si O Si O Si Si O O Si O O O O O O O Si O Si O O O O O O O O O O Hf O O O O O O Hf Hf O Hf Hf Hf Hf O Hf O O Hf Hf Hf O O O O O O Hf Hf O O O O O O O Hf O O Hf O O O O O Hf O Hf O O O O O O O Hf O Hf O Hf Hf O O O Hf O Hf Hf O Al O Na Na Al Al O Na O O Al O Na O O", "tags": "1110011111001010100011011001101010001010101110000111001010011011011101011112112112111111121112112111212211211121221112212111221212211211211122111111111111111111", "positions_angstrom": [[8.214, 1.176, 13.065], [4.031, 1.283, 12.802], [4.024, 9.305, 12.434], [3.596, 3.694, 6.51], [5.059, 10.08, 8.33], [7.555, 4.36, 12.201], [2.696, 6.833, 11.32], [8.326, 0.39, 11.602], [0.286, 9.777, 11.799], [0.702, 8.66, 12.895], [6.963, 6.134, 8.097], [6.933, 4.547, 8.388], [9.414, 9.869, 10.944], [4.485, 0.013, 5.119], [3.47, 3.73, 12.622], [4.47, 0.942, 7.633], [1.502, 1.929, 12.14], [0.477, 1.61, 7.777], [4.698, 9.013, 7.182], [1.615, 8.083, 6.968], [3.791, 6.248, 12.403], [10.242, 5.802, 9.241], [4.222, 6.594, 6.462], [0.32, 4.581, 11.57], [7.888, 3.746, 10.694], [10.227, 4.294, 7.119], [6.672, 10.283, 8.496], [4.622, 8.816, 11.056], [3.403, 2.365, 10.38], [5.058, 1.201, 6.116], [5.966, 4.576, 12.771], [3.952, 9.093, 5.718], [9.875, -0.04, 9.541], [4.401, 7.62, 5.182], [2.312, 8.982, 5.759], [0.42, 6.954, 6.896], [7.355, 0.131, 13.977], [8.428, 6.353, 7.394], [4.396, 3.355, 9.563], [5.656, 6.439, 7.205], [1.769, 9.018, 14.073], [4.059, 3.789, 8.057], [3.075, 2.278, 11.979], [4.7, 4.673, 10.473], [7.239, 3.267, 9.308], [4.502, 2.638, 5.666], [7.608, 0.792, 7.597], [0.862, 3.185, 7.594], [8.03, 2.126, 8.469], [7.379, 7.415, 10.81], [8.706, 4.595, 13.302], [0.831, 4.913, 10.096], [9.959, 5.845, 7.635], [2.048, 3.235, 6.494], [8.679, 8.407, 10.876], [10.395, 0.1, 8.03], [6.887, 7.147, 9.317], [1.39, 3.783, 9.02], [3.802, 5.15, 5.861], [4.639, 9.967, 9.885], [1.403, 7.475, 12.023], [8.996, 0.065, 7.168], [0.649, 3.422, 14.191], [4.518, 4.842, 12.085], [0.916, 9.347, 7.769], [0.734, 1.958, 13.581], [5.811, 2.532, 9.615], [6.148, 8.339, 11.416], [6.688, 1.162, 6.281], [2.201, 5.743, 10.274], [2.917, 7.122, 7.377], [7.586, 6.105, 11.678], [3.059, 9.911, 19.561], [0.086, 9.571, 16.723], [8.382, 9.698, 19.017], [6.464, -0.247, 23.708], [7.346, 2.914, 17.926], [9.752, 1.311, 13.573], [8.394, 5.53, 22.068], [1.107, 3.044, 19.116], [1.801, 1.102, 14.518], [9.658, 3.489, 21.327], [7.742, 0.909, 16.658], [6.406, -0.476, 15.688], [0.168, 7.67, 15.521], [6.816, 8.049, 15.451], [4.53, 1.265, 17.57], [5.037, 6.501, 19.223], [-0.12, 1.892, 20.376], [4.992, 5.33, 22.578], [-0.12, 5.345, 18.728], [5.298, 1.84, 20.824], [3.067, 2.602, 16.685], [3.304, 8.921, 22.536], [1.721, 9.346, 18.112], [10.046, 5.447, 20.805], [7.33, 7.108, 21.362], [6.262, 1.443, 18.996], [2.77, 0.133, 16.945], [1.807, 4.837, 16.993], [6.376, 4.331, 23.552], [5.44, 3.142, 17.167], [0.096, 7.031, 21.832], [5.224, 9.372, 22.518], [1.995, 6.329, 18.398], [6.215, 8.045, 19.806], [7.138, 2.196, 21.618], [5.893, 5.638, 20.824], [0.268, 1.83, 16.748], [3.295, 6.93, 20.211], [1.716, 1.993, 21.453], [0.428, 0.059, 19.232], [2.468, 0.065, 21.28], [5.79, 7.4, 22.688], [1.668, 7.591, 16.886], [9.387, 0.35, 17.636], [3.628, 4.796, 18.737], [6.109, -0.215, 20.901], [4.35, 3.617, 21.555], [9.182, 7.002, 16.612], [3.238, 6.061, 23.08], [2.67, 3.544, 20.361], [6.37, 6.374, 17.603], [0.201, 3.746, 17.401], [8.273, 8.787, 21.979], [9.617, 0.321, 21.423], [0.31, 6.046, 14.462], [8.629, 1.917, 23.657], [0.892, 7.835, 19.317], [1.565, 5.156, 21.045], [4.184, 0.807, 22.104], [8.348, 5.985, 18.07], [8.724, 4.214, 16.86], [7.906, 0.446, 22.538], [3.886, 7.38, 17.783], [9.937, 8.85, 20.618], [8.03, 3.572, 22.753], [8.788, 6.991, 19.859], [9.125, 2.127, 18.757], [3.797, 2.045, 19.44], [2.188, 7.188, 21.836], [1.183, 9.12, 21.584], [5.046, 7.166, 16.138], [3.465, 10.194, 14.105], [7.525, 4.402, 19.142], [3.76, 4.197, 16.948], [5.67, 9.9, 17.666], [7.682, 8.415, 13.355], [5.363, 2.774, 14.272], [-0.036, 4.78, 13.302], [6.602, 9.765, 19.216], [4.884, 0.856, 15.472], [5.934, 0.993, 11.332], [4.409, 5.355, 15.774], [3.605, 7.781, 10.381], [1.867, 1.446, 16.22], [7.345, 2.512, 12.827], [8.094, 5.758, 15.029], [9.858, 8.391, 13.754], [4.48, 8.864, 15.168]]}, "run_times": ["melt and quench of 2 cells with the learned potential PET-MAD, 64 runs (160 atoms): 2,497 to 6,176 s each on 4 vCPUs (AMD EPYC, Intel Xeon).", "r²SCAN relaxation, 125 runs (160 atoms): 102 to 936 s each on 16 vCPUs (AMD EPYC, Intel Xeon).", "HSE06 single point, 4 runs (160 atoms): 386 to 855 s each on 16 vCPUs (AMD EPYC, Intel Xeon)."]}